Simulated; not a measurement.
{"formula": "Ni3OF5", "space_group": "P1", "property": "magnetic ground state among collinear orders", "method": {"name": "r²SCAN+U (U = 2.4 eV on Ni)", "program": "dft", "known_error": "On oxides and halides with a U in our tests, it told rightly whether a magnet has a net moment or is an antiferromagnet in 158 of 184, missed measured ordered moments by 0.3 μB on average, and gave an order to 10 of 11 that really have none. Its competing phases and elements may have used any of our builds. Put on one zero, their energies agreed within 0.13 meV per atom in nine of ten, but about one magnetic run in fifty ended in another state."}, "notes": ["The moments are spins alone, and a site's is that within a sphere whose radius is about 0.4 of its atom's shortest bond.", "A label such as Ni1 counts that element's sites, in the structure's order.", "In our tests on five chlorides and bromides, the gap in r²SCAN with a U was up to 1.5 eV too narrow. We have tested no fluoride, whose gap may be several eV too narrow."], "caution": "Some of these results are doubtful; see the notes after them.", "values": {"magnetic_order": "antiferromagnetic", "kind_of_order_is_decided_in_this_method": true, "net_moment_μB_per_formula_unit": 0.0, "site_moments_μB": {"Ni1": [1.75, -1.75], "Ni2": [1.78, -1.78], "Ni3": [1.78, -1.78], "Ni4": [1.78, -1.78], "Ni5": [1.79, -1.79], "Ni6": [1.82, -1.82], "O1": [0.81, -0.81], "O2": [0.8, -0.8], "F3": [0.09, -0.09], "F4": [0.09, -0.09], "F6": [0.03, -0.03], "F7": [0.1, -0.1], "F8": [0.03, -0.03], "F9": [0.03, -0.03], "F10": [0.1, -0.1]}, "list_of_orders": [{"order": "the ground state's order (spins opposed in none of the Ni2–Ni3 pairs at 2.97 Å, none of the Ni1–Ni6 pairs at 3.09 Å, none of the Ni3–Ni5 pairs at 3.11 Å, none of the Ni2–Ni5 pairs at 3.12 Å, half of the Ni1–Ni2 pairs at 3.63 Å, half of the Ni1–Ni5 pairs at 3.63 Å, half of the Ni4–Ni5 pairs at 3.65 Å, all of the Ni1–Ni5 pairs at 3.65 Å and all of the Ni3–Ni4 pairs at 3.65 Å)", "energy_meV_per_magnetic_atom": -14.4}, {"order": "spins opposed in none of the Ni2–Ni3 pairs at 2.97 Å, none of the Ni1–Ni6 pairs at 3.09 Å, none of the Ni3–Ni5 pairs at 3.11 Å, all of the Ni2–Ni5 pairs at 3.12 Å, half of the Ni1–Ni2 pairs at 3.63 Å, none of the Ni1–Ni5 pairs at 3.63 Å, all of the Ni4–Ni5 pairs at 3.65 Å, all of the Ni1–Ni5 pairs at 3.65 Å and all of the Ni3–Ni4 pairs at 3.65 Å", "energy_meV_per_magnetic_atom": -13.0}, {"order": "spins opposed in none of the Ni2–Ni3 pairs at 2.97 Å, all of the Ni1–Ni6 pairs at 3.09 Å, none of the Ni3–Ni5 pairs at 3.11 Å, all of the Ni2–Ni5 pairs at 3.12 Å, none of the Ni1–Ni2 pairs at 3.63 Å, half of the Ni1–Ni5 pairs at 3.63 Å, half of the Ni4–Ni5 pairs at 3.65 Å, all of the Ni1–Ni5 pairs at 3.65 Å and none of the Ni3–Ni4 pairs at 3.65 Å", "energy_meV_per_magnetic_atom": -10.4}, {"order": "parallel spins", "energy_meV_per_magnetic_atom": 0}, {"order": "spins opposed in all of the Ni2–Ni3 pairs at 2.97 Å, all of the Ni1–Ni6 pairs at 3.09 Å, none of the Ni3–Ni5 pairs at 3.11 Å, all of the Ni2–Ni5 pairs at 3.12 Å, half of the Ni1–Ni2 pairs at 3.63 Å, half of the Ni1–Ni5 pairs at 3.63 Å, half of the Ni4–Ni5 pairs at 3.65 Å, none of the Ni1–Ni5 pairs at 3.65 Å and all of the Ni3–Ni4 pairs at 3.65 Å", "energy_meV_per_magnetic_atom": 2.0}]}, "structure": {"cell": {"a": 5.561, "b": 5.573, "c": 7.249, "alpha": 72.24, "beta": 72.31, "gamma": 72.37}, "sites": [["Ni", "1a", 0, 0, 0], ["Ni", "1a", 0.0048, 0.0119, 0.4965], ["Ni", "1a", 0.3264, 0.3349, 0.1734], ["Ni", "1a", 0.3452, 0.3446, 0.6704], ["Ni", "1a", 0.6666, 0.6651, 0.8293], ["Ni", "1a", 0.682, 0.6534, 0.3425], ["O", "1a", 0.5744, 0.5659, 0.632], ["O", "1a", 0.9771, 0.3611, 0.3356], ["F", "1a", 0.0366, 0.645, 0.6671], ["F", "1a", 0.1086, 0.1101, 0.7012], ["F", "1a", 0.2333, 0.2324, 0.9676], ["F", "1a", 0.3038, 0.6976, 0.0006], ["F", "1a", 0.3767, 0.962, 0.3349], ["F", "1a", 0.4391, 0.4324, 0.3701], ["F", "1a", 0.6423, 0.0336, 0.67], ["F", "1a", 0.6952, 0.3025, 0.0046], ["F", "1a", 0.768, 0.7634, 0.037], ["F", "1a", 0.906, 0.8984, 0.2985]], "relaxed_in": "r²SCAN+U (U = 2.4 eV on Ni)", "starting_structure": "a calculated one from the Alexandria database"}, "ground_state": {"method": "r²SCAN+U", "program": "dft", "energy_above_hull_meV_per_atom": 68}, "notes_on_the_results": {"notes": ["By their coarse meshes of k-points, the list's energies can be several meV off.", "Spins are parallel out to 3.60 Å, and opposed in half of the Ni1–Ni2 pairs at 3.63 Å and in half of the Ni1–Ni5 pairs at 3.63 Å. The spins form (101) layers 2.4 Å apart, two up and two down.", "This is the lowest state found from 47 collinear starts. The list's distances and energies, per Ni, are from rougher runs with fewer k-points, on the structure relaxed from parallel spins. With the two compared states relaxed and with the full k-points, this state lies 14.6 meV per Ni below parallel spins. The list leaves out further states, from −7.5 up."]}}